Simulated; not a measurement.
{"formula": "Co2MnSi", "space_group": "Fm-3m", "property": "relaxed structure and ground state", "method": {"name": "PBE0", "program": "dft", "in_general": "The crystal is relaxed with density functional theory in a plane-wave PAW code, using PBE0, a hybrid functional with a quarter of exact exchange, with spin. DFT starts from a learned potential's guess (PET-MAD or PET-OMat) where that lies near the starting structure, and from the starting structure too where the guess goes far. A few collinear magnetic orders are tried wherever a moment survives, and the relaxation keeps the starting symmetry unless such an order lowers it. All this is at 0 K, for perfectly ordered crystals, without zero-point energy, spin–orbit coupling, a Hubbard U or long-range dispersion forces. Here r²SCAN relaxes each crystal first and searches its magnetic orders. PBE0 then relaxes it again on a coarser k-mesh, and its energy is corrected to the usual mesh by the change that r²SCAN shows between the two. In HSE06, where we tested it, that leaves an error of about 2 meV per atom in an insulator, and up to 20 in a metal. Where both functionals give a crystal no moments and a gap of over 0.15 eV, and r²SCAN shows that the coarser mesh displaces its structure, that is corrected in the same way.", "caveats": ["In a magnetic alloy or element, PBE0 has several states of the d orbitals, and one of lower symmetry may lie below this one. In our tests in HSE06 one did in four of eight such metals, by 0.04 to 0.21 eV per atom. Opposed spins can themselves lower the symmetry and reach such a state, so the difference between the two orders may be off by as much.", "The hcp Co that was compared keeps the crystal's symmetry. In our tests in HSE06, a state of its d orbitals with lower symmetry lay up to 0.11 eV per atom below that, though still above fcc Co."]}, "notes": ["In a magnetic alloy or element, PBE0 has several states of the d orbitals, and one of lower symmetry may lie below this one. In our tests in HSE06 one did in four of eight such metals, by 0.04 to 0.21 eV per atom. Opposed spins can themselves lower the symmetry and reach such a state, so the difference between the two orders may be off by as much.", "PBE0 began from r²SCAN's result, and ran on a coarser k-mesh. Its energy is corrected to the usual mesh by the change that r²SCAN shows between the two, which in a metal leaves it uncertain by 5 to 20 meV per atom.", "The hcp Co that was compared keeps the crystal's symmetry. In our tests in HSE06, a state of its d orbitals with lower symmetry lay up to 0.11 eV per atom below that, though still above fcc Co."], "values": {"volume_Å3_per_atom": 10.94, "density_g_per_cm3": 7.62, "formation_energy_eV_per_atom": -0.353, "band_gap_eV": 0.0, "magnetic_order": "ferromagnetic", "net_spin_moment_μB_per_formula_unit": 5.01, "largest_atomic_spin_moment_μB": 3.39}, "structure": {"cell": {"a": 5.594}, "sites": [["Co", "8c", 0.25, 0.25, 0.25], ["Mn", "4a", 0, 0, 0], ["Si", "4b", 0.5, 0.5, 0.5]], "relaxed_in": "PBE0", "starting_structure": "a calculated one from the Materials Project", "before_relaxation": {"space_group": "Fm-3m", "cell": {"a": 5.585}, "sites": [["Co", "8c", 0.25, 0.25, 0.25], ["Mn", "4a", 0, 0, 0], ["Si", "4b", 0.5, 0.5, 0.5]]}}, "notes_on_the_results": {"notes": ["Relaxed Co₂MnSi: space group Fm-3m, 4 atoms in the primitive cell, 10.94 Å³ per atom, 7.62 g/cm³", "Neighbours: Co has 4 Mn at 2.42 Å, 4 Si at 2.42 Å and 6 Co at 2.80 Å. Mn has 8 Co at 2.42 Å and 6 Si at 2.80 Å. Si has 8 Co at 2.42 Å and 6 Mn at 2.80 Å. The shortest Mn–Mn distance is 3.96 Å and Si–Si 3.96 Å.", "Formation energy: −0.353 eV per atom, from ferromagnetic fcc Co (space group Fm-3m; PBE0 puts this form 130 meV per atom lower than hcp Co), antiferromagnetic δ-Mn (space group Im-3m, not its usual form) and Si (space group Fd-3m).", "Magnetism: ferromagnetic, with a net moment of 5.01 μB per formula unit (μ₀M = 1.335 T). The moments within atomic spheres, whose radii are about 0.4 of each atom's shortest bond and so grow with it, are Co 1.09, Mn 3.39, Si −0.16 μB. r²SCAN searched the magnetic orders from eight collinear starts, and its best with opposed spins was then relaxed in PBE0 too. In PBE0 that lies 44 meV per Co or Mn atom above parallel spins, give or take 27 on these k-meshes. In r²SCAN itself, the best order with opposed spins lies 182 meV per Co or Mn atom above parallel spins.", "r²SCAN had relaxed the crystal to 10.88 Å³ per atom.", "Band gap (PBE0): none, so it is a metal."]}, "run_times": {"this_calculation": ["r²SCAN single point, 11 runs (spin-polarised): from 3 s (4 atoms, 6×6×6 k-mesh) to 57 s (16 atoms, 256 k-points, light settings) on 4 vCPUs, summing to 3.6 min.", "r²SCAN single point (8 atoms, 1,323 k-points, spin-polarised): 3 s on one H100 GPU.", "r²SCAN single point (8 atoms, 1,323 k-points, spin-polarised): 7 s on 16 vCPUs (AMD EPYC).", "r²SCAN relaxation, 3 runs (spin-polarised): from 8 s (4 atoms, 1,024 k-points, 5 steps) to 31 s (8 atoms, 490 k-points, 11 steps) on 4 vCPUs, summing to 52 s.", "r²SCAN relaxation, 2 runs (spin-polarised): 6 s (4 atoms, 17×17×17 k-mesh, 4 steps) and 6 s (8 atoms, 500 k-points, 6 steps) on 16 vCPUs (AMD EPYC).", "r²SCAN single point, 3 runs (spin-polarised, light settings): from 11 s (4 atoms, 9×9×9 k-mesh) to 76 s (8 atoms, 512 k-points) on 4 vCPUs, summing to 2.1 min.", "PBE0 single point, 6 runs (spin-polarised): from 46 s (4 atoms, 8×8×8 k-mesh) to 3.7 min (8 atoms, 256 k-points) on 16 vCPUs, summing to 13 min.", "PBE0 relaxation, 2 runs (spin-polarised): 2.1 min (4 atoms, 8×8×8 k-mesh, 4 steps) and 23 min (8 atoms, 256 k-points, 8 steps) on 16 vCPUs (AMD EPYC).", "Together these used 11 vCPU-hours and 3 s of an H100."]}}